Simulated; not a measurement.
{"formula": "C10H8MnN6O4S2", "space_group": "P-1", "property": "magnetic ground state among collinear orders", "method": {"name": "r²SCAN+rVV10", "program": "dft", "known_error": "On insulators without a U in our tests, it told rightly whether a magnet has a net moment or is an antiferromagnet in 124 of 135, missed measured ordered moments by 0.4 μB on average, and gave an order to 9 of 22 that really have none. Its competing phases and elements may have used one too. Put on one zero, their energies agreed within 0.13 meV per atom in nine of ten, but about one magnetic run in fifty ended in another state."}, "notes": ["The moments are spins alone, and a site's is that within a sphere whose radius is about 0.4 of its atom's shortest bond.", "Without a U, the gap in r²SCAN+rVV10 of a compound with moments on an open d shell can be several times too narrow."], "caution": "Some of these results are doubtful; see the notes after them.", "structure": {"cell": {"a": 6.846, "b": 7.014, "c": 8.114, "alpha": 83.77, "beta": 67.2, "gamma": 75.21}, "sites": [["Mn", "1a", 0, 0, 0], ["C", "2i", 0.1562, 0.304, 0.6821], ["C", "2i", 0.1834, 0.9079, 0.5298], ["C", "2i", 0.1976, 0.0042, 0.3715], ["C", "2i", 0.3528, 0.5405, 0.9197], ["C", "2i", 0.4293, 0.3509, 0.9654], ["O", "2i", 0.0283, 0.177, 0.1865], ["O", "2i", 0.351, 0.8714, 0.9125], ["N", "2i", 0.0144, 0.0947, 0.3412], ["N", "2i", 0.0674, 0.2241, 0.8166], ["N", "2i", 0.4238, 0.6899, 0.9544], ["H", "2i", 0.2355, 0.5807, 0.8557], ["H", "2i", 0.3249, 0.8336, 0.5605], ["H", "2i", 0.3507, 0.0159, 0.266], ["H", "2i", 0.3739, 0.2279, 0.9445], ["S", "2i", 0.2802, 0.4119, 0.5006]], "relaxed_in": "r²SCAN+rVV10", "starting_structure": "a measured one from the Crystallography Open Database"}, "values": {"magnetic_order": "antiferromagnetic", "kind_of_order_is_decided_in_this_method": true, "net_moment_μB_per_formula_unit": 0.0, "site_moments_μB": {"Mn": [3.94, -3.94]}, "list_of_orders": [{"order": "the ground state's order (spins opposed in none of the Mn–Mn pairs at 6.85 Å, all at 7.01 Å and all at 8.12 Å)", "energy_meV_per_magnetic_atom": -27}, {"order": "spins opposed in all of the Mn–Mn pairs at 6.85 Å, none at 7.01 Å and all at 8.12 Å", "energy_meV_per_magnetic_atom": -27}, {"order": "spins opposed in all of the Mn–Mn pairs at 6.85 Å, all at 7.01 Å and all at 8.12 Å", "energy_meV_per_magnetic_atom": -19.6}, {"order": "spins opposed in none of the Mn–Mn pairs at 6.85 Å, none at 7.01 Å and all at 8.12 Å", "energy_meV_per_magnetic_atom": -19.2}, {"order": "parallel spins", "energy_meV_per_magnetic_atom": 0}]}, "ground_state": {"method": "r²SCAN+rVV10", "program": "dft", "energy_above_hull_meV_per_atom": 455}, "notes_on_the_results": {"notes": ["By their coarse meshes of k-points, the list's energies can be several meV off.", "Its volume ends 5% smaller than in the measured structure from which it began. The calculation leaves out thermal and zero-point expansion.", "Spins are parallel out to 6.85 Å, and opposed in all of the Mn–Mn pairs at 7.01 Å and in all at 8.11 Å. The spins form alternating (011) layers, 5.1 Å apart. With its spins parallel, the net moment is 5.00 μB per formula unit, which counts the spin outside the spheres too.", "This is the lowest state found from eight collinear starts. The list's distances and energies, per Mn, are from rougher runs with fewer k-points, on the structure relaxed from parallel spins. With the two compared states relaxed and with the full k-points, this state lies 28 meV per Mn below parallel spins. The list leaves out further states, from −8.1 up.", "Other spin states of Mn were relaxed from the one that is given, of a net 5 μB per Mn, with any net moment held. They kept its symmetry, so another distortion could lower them. The state of 3 μB lies 781 meV per Mn higher, and has no gap, so it may well need such a distortion. Holding a net 1 μB per Mn in place of 5 costs 1.8 eV with no atom moved, so that wasn't relaxed."]}}